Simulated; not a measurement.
{"formula": "La3Co4Zn2", "space_group": "C2/m", "property": "orbital make-up of the electronic states", "method": {"name": "r²SCAN, with Löwdin's projections of the states", "program": "our DFT code", "known_error": "In our tests on 61 crystals, our DFT code and VASP agreed within 0.05 eV on a centre and 1 point on a share nine times in ten, but another choice of orbitals often changes a share by 10 to 60% of itself, and typically moves a centre by 0.1 eV, or by 0.3 for an early metal's d and 0.7 for a metal's p."}, "notes": ["Our DFT code projects the states on free atoms' orbitals, made orthogonal by Löwdin's method, and our own script averages over energy, so counts and shares are approximate.", "A shell's centre is the mean energy of the middle 80% of its filled states, over all its element's atoms, and its marks are the means around their 10% and 90% points. Its count includes its share of the bonds, so a formally empty shell has one too.", "In our tests against measurement (in arXiv:1505.05245 and arXiv:2007.11150), r²SCAN put the d states of Zn and Cd 1.6 to 3.2 eV too high.", "Energies are from the Fermi level, and states are counted down to −12 eV, or −17 for La 5d and Zn 3d. A shell may have gaps between its marks, so its centre is a mean and needn't be a level. Weight in a distant band can pull a mark far out, and the centre too.", "Densities of states are of both spins, and are converged to about 5%, except beside narrow peaks and in dips. Those at the Fermi level are averaged over about 0.1 eV, so beside a steep edge they take in its tail.", "The rest of the states lies in shells that aren't named, such as most elements' outer s, or in no orbital, as between the atoms. Most metals' empty p shells aren't projected on, so their neighbours' counts and shares take in part of that weight.", "The d shell of La is wide enough to take in part of the neighbours' states, so its weight in the filled states and at the Fermi level can be too high.", "The f shell of La is empty in the free atom, so its count is mixed in from other states, and its weight in the filled states and at the Fermi level depends much on the projection.", "The remaining notes are on the crystal's structure and ground state.", "r²SCAN puts the magnetic metals Cr, Fe and Co too low in energy beside many of their compounds, so one that has been made can seem unstable, most of all where that element is among its competing phases.", "r²SCAN can give a metal moments that are too large, or that the real one lacks, and can choose the wrong order."], "values": {"filled_shells": {"La 5d": {"electrons_per_atom": 2.5, "centre_eV": -2.0, "lower_mark_eV": -4.8, "upper_mark_eV": -0.4}, "La 4f": {"electrons_per_atom": 0.2, "centre_eV": -1.49, "lower_mark_eV": -3.5, "upper_mark_eV": -0.3}, "Co 3d": {"electrons_per_atom": 7.8, "centre_eV": -2.17, "lower_mark_eV": -3.5, "upper_mark_eV": -0.8}, "Zn 3d": {"electrons_per_atom": 9.9, "centre_eV": -7.3, "lower_mark_eV": -7.4, "upper_mark_eV": -7.2}}, "states_at_the_fermi_level_per_eV_per_atom": 0.66, "mean_states_per_eV_per_atom_in_ranges_from_the_fermi_level": {"−1.5 to 0 eV": 1.06, "−0.3 to 0 eV": 0.72, "0 to 0.3 eV": 0.81, "0 to 1.5 eV": 1.06}, "shares_at_the_fermi_level_percent": {"La 5d": 39, "Co 3d": 37, "La 4f": 4, "the rest": 20}, "states_at_the_fermi_level_per_eV_per_atom_of_its_element": {"La 5d": 0.76, "La 4f": 0.084, "Co 3d": 0.54, "Zn 3d": 0.011}}, "structure": {"cell": {"a": 10.511, "b": 4.326, "c": 8.066, "beta": 102.53}, "sites": [["La", "2a", 0, 0, 0], ["La", "4i", 0.372, 0, 0.6185], ["Co", "4i", 0.0751, 0, 0.6335], ["Co", "4i", 0.234, 0, 0.9135], ["Zn", "4i", 0.3299, 0, 0.2193]], "relaxed_in": "r²SCAN", "starting_structure": "a calculated one from the Alexandria database"}, "ground_state": {"method": "r²SCAN", "program": "our DFT code", "energy_above_hull_meV_per_atom": 98, "magnetic_order": "antiferromagnetic"}, "notes_on_the_results": {"notes": ["Within 1.5 eV of the Fermi level the density of states, per eV and atom and averaged over about 0.1 eV, is highest (1.73) at the lower end of that range. Within 1.5 eV of the Fermi level it is lowest (0.66) at the Fermi level."]}, "run_times": {"this_property": ["Our DFT code, r²SCAN single point with density of states (18 atoms, 324 k-points, 1,792-point k-mesh for the density of states, spin-polarised): 4.0 min on 16 vCPUs (AMD EPYC)."]}}